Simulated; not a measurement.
{"formula": "Pd3Pt5", "space_group": "R-3m", "property": "magnetic ground state among collinear orders", "method": {"name": "r²SCAN", "program": "dft", "known_error": "On metals with no moment on V to Ni or in an f shell in our tests, it told rightly whether a magnet has a net moment or is an antiferromagnet in 4 of 7, gave moments to 7 of 18 that have no magnetic order, and made weak magnets' moments several times too large. Its competing phases and elements may have used any of our builds. Put on one zero, their energies agreed within 0.13 meV per atom in nine of ten, but about one magnetic run in fifty ended in another state."}, "notes": ["The moments are spins alone, and a site's is that within a sphere whose radius is about 0.4 of its atom's shortest bond.", "A label such as Pt1 counts that element's sites, in the structure's order.", "The values with spin–orbit coupling rest on a further run, with no atom moved and the spins started along c. All the others leave it out."], "caution": "Some of these results are doubtful; see the notes after them.", "values": {"magnetic_order": "ferromagnetic", "kind_of_order_is_decided_in_this_method": false, "net_moment_μB_per_formula_unit": 0.57, "magnetisation_T": 0.055, "site_moments_μB": {"Pd": 0.09, "Pt1": 0.07, "Pt2": 0.08, "Pt3": 0.06}, "spin_polarisation_at_fermi_level_percent": -7, "with_spin_orbit": {"sizes_of_spin_moments_μB": {"Pd": 0.0, "Pt": 0.0}, "net_spin_moment_μB_per_formula_unit": 0.0}, "without_it_on_the_same_k_points": {"sizes_of_spin_moments_μB": {"Pd": 0.32, "Pt": 0.25}, "net_spin_moment_μB_per_formula_unit": 2.12}, "list_of_orders": [{"order": "parallel spins (0.3 μB on Pd and 0.3 μB on Pt)", "energy_meV_per_magnetic_atom": 0}, {"order": "no moments", "energy_meV_per_magnetic_atom": 1.2}]}, "structure": {"cell": {"a": 5.539, "c": 13.649}, "sites": [["Pd", "9d", 0.5, 0, 0.5], ["Pt", "3a", 0, 0, 0], ["Pt", "3b", 0, 0, 0.5], ["Pt", "9e", 0.5, 0, 0]], "relaxed_in": "r²SCAN", "starting_structure": "a calculated one from the Alexandria database"}, "ground_state": {"method": "r²SCAN", "program": "dft", "energy_above_hull_meV_per_atom": 0}, "notes_on_the_results": {"notes": ["By their coarse meshes of k-points, the list's energies can be several meV off.", "The polarisation is averaged over about 0.1 eV, and is negative since it favours the minority spin.", "Learned potentials relaxed some other structures of this formula and put them higher, and DFT didn't calculate them, so one may still be lower.", "The magnetic order is undecided, since the lowest states are too close to rank with confidence. One of them has no moments, and the values are for another. DFT often gives a metal weak moments that the real one lacks, so this one's may not be real.", "This is the lowest state found from seven collinear starts. The list's distances and energies, per Pd or Pt atom, are from rougher runs with fewer k-points, on the structure relaxed from parallel spins. With the two compared states relaxed and with the full k-points, the best other state lies within 0.1 meV per Pd or Pt atom of it.", "Its states at the Fermi level have no value with spin–orbit coupling, since the ground state and the further runs with it and without it don't all have the same net moment, which may or may not be the coupling's doing.", "The moments vanish in a run with spin–orbit coupling, so the magnetic order that is given may exist only without it."]}}